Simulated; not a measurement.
{"fragment": "Si2H6", "formula": "Si2H6", "covered_by": "Cl*, 8 in the cell, or 7.8 a nm²", "face": "Ir(111)", "about": "Part of a network of reactions for the thermal atomic layer deposition of Ir on itself. The slab was cut from the crystal at rev-vdW-DF2's lattice (a = 3.859 Å), and is 11.1 Å thick, with its lowest 67% of atoms held. In rev-vdW-DF2's tests of this slab with Cl, CO and an adatom, a finer k-mesh than the energies' moved an energy of adsorption by up to 0.02 eV (1.0%), a wider cell (where the site was the same) by 0.05 eV (2.3%), and more held layers by 0.06 eV (2.9%), where the percentages are of those energies' mean size.", "method": "Plane-wave PAW DFT in our DFT code. rev-vdW-DF2 made the structures and vibrations, from starts that learned potentials proposed, and r²SCAN+rVV10, optB88-vdW and RPBE are single points on those structures. optB88-vdW is close kin to rev-vdW-DF2, so their agreement shows little. RPBE has no dispersion, so it binds large fragments too weakly, to the slab and to each other. A star marks what is adsorbed. Energies are electronic, with no zero-point energy unless they say so. PET-MAD ran with D3 dispersion. The slab is Ir96, with its lowest 64 atoms held, in a cell of 1.03 nm² by 32.5 Å, with a dipole correction. Its k-mesh is 2×2 shifted for structures and 3×3 shifted for energies, which are extrapolated from a Gaussian smearing of 0.2 eV. Each energy had a search for lower electronic states. rev-vdW-DF2's also tested for a magnet, and the other methods have spin only where it found one. In a bond or a structure the slab's atoms are marked (s) and the layer's (l), and z is from the slab's highest atom under the layer alone. Atoms count as bonded within 1.22 times the sum of their covalent radii plus 0.1 Å, and hollows of different stacking aren't told apart. Wavenumbers are with the slab held still, so by the reduced mass the stretch of a bond to one of its atoms is too low, by up to about half where that atom is much the lighter. The layer is held still too, so the stretch of a heavy atom's bond to one of its light atoms can be several times too low. The layer's copies are spectators, and whatever the equation names is added to them. Every structure has that same count, which stay whole on the slab but are arranged anew, and its energy is taken against the layer alone, as its own search arranged it, which needn't be the lowest way. What is added can squeeze the spectators into the rest of a small cell, which can cost more than on a wide face at this coverage. Only a metal atom that is added, bare or in a complex, may bond to spectators, and not if one of its ligands is their like. Any other bond to one counts as another species, and so as another step. Whether such a layer would form, or last at a process's temperature, isn't tested here.", "the_layer_alone_in_rev-vdW-DF2": {"copies_by_their_bonds": {"Cl to 1 Ir": 4, "Cl to 3 Ir": 4}}, "known_errors": ["Against 9 binding energies of H, O and small molecules on Ru, Rh and Ir, derived from measurements, the mean absolute error was 0.33 eV (29% of the mean size) in rev-vdW-DF2, 0.49 (43%) in r²SCAN+rVV10, 0.33 (29%) in optB88-vdW and 0.29 (25%) in RPBE. In rev-vdW-DF2, all of them were too strong. RPBE's error is mostly that of NH₃ and two alkanes, which it binds too weakly or not at all. In rev-vdW-DF2, 7 differences between them of over 0.2 eV (0.61 on average) were 25% off, and 100% had the right sign. So rev-vdW-DF2 missed our pass mark (0.2 eV and 25%, with differences under 50% off and 85% right in sign). Trends between faces are barely tested. No measured case had a halogen, a precursor or a large ligand, or was on Mo or a compound.", "That check is of clean faces. Among spectators only two values were checked, water's binding among O on Ru and CO's barrier to burning among O on Rh (with 0.44 of a layer, against the measured 0.5), and the mean absolute error was 0.18 eV (20% of the mean size) in rev-vdW-DF2, 0.33 (37%) in r²SCAN+rVV10, 0.18 (21%) in optB88-vdW and 0.27 (30%) in RPBE. These are too few for a pass.", "A lower arrangement may exist. A fragment that is no step's reactant has seldom had such a start.", "Of 161 random states and tops on covered faces, a search twice as long from another seed found one lower by over 0.1 eV for 29 (18%), by 1.12 eV at most, and only a higher one for 25. It found one for 1 of the 2 that had none.", "In 14 random cases with no spin in the narrower cells, VASP's r²SCAN+rVV10 gave the saddles' heights over their two ends within 0.008 eV of this program's on average (1.0% of their mean size), and 0.04 eV at worst."], "search": "The learned potential PET-MAD relaxed 56 starts, and then 48 changes to the lowest. The starts brought the free molecule down onto the layer or into a hole in it, so a lower form may lie behind a barrier. Some were set aside, as it broke up (5 starts); it bonded to a spectator (3 starts); a spectator rose out of contact with the slab (1 start). Another learned potential relaxed the lowest again. DFT relaxed 7 of the proposed structures.", "reaction": "Si2H6(g) → Si2H6*", "its_energy_eV": {"covered": {"rev-vdW-DF2": -0.62, "r²SCAN+rVV10": -0.82, "optB88-vdW": -0.63, "RPBE": 0.64, "range": "1.46 eV, 215% of their mean size (0.20 eV without RPBE)", "signs": "differ, but only by RPBE's"}}, "in_rev-vdW-DF2": {"bonded": "Si to 1 Ir; H to 1 Ir", "bonds_to_the_slab_Å": {"Si1–Ir(s)": [2.53], "H3–Ir(s)": [1.63]}, "own_bonds_Å": {"Si1–H2": 1.49, "Si1–H3": 1.8, "Si1–H4": 1.49, "Si1–Si5": 2.37, "Si5–H6": 1.5, "Si5–H7": 1.49, "Si5–H8": 1.49}, "bader_charge_e": 0.4, "bader_charges_e": {"Si1": 1.72, "H2": -0.62, "H3": -0.19, "H4": -0.63, "Si5": 2.02, "H6": -0.64, "H7": -0.64, "H8": -0.64}, "work_function_eV": {"the_layer_alone": 6.01, "with_it": 5.8}, "wavenumbers_cm-1": "76 80 123 130 155 215 380 395 415 472 527 691 694 770 832 905 908 917 1900 2101 2163 2177 2181 2193", "to_the_nearest_spectators_Å": ["H4–Cl(l) 2.58", "H2–Cl(l) 2.60", "Si5–Cl(l) 3.35"], "structure_Å": "Si1 0.00 0.00 2.66; H2 -1.47 0.12 2.88; H3 0.75 -1.25 1.61; H4 0.63 1.33 2.89; Si5 0.70 -1.22 4.57; H6 0.16 -0.28 5.61; H7 2.17 -1.32 4.76; H8 0.05 -2.55 4.76; Ir(s) 0.32 -0.54 0.21; Cl(l) 2.27 3.09 1.97; Cl(l) -3.83 -0.49 1.99; Cl(l) 1.95 -3.35 2.30"}, "notes": ["On the clean face it relaxed to SiH2* + SiH* + 3 H*."], "doubts": ["Some of these results are doubtful; see the notes after them."], "notes_on_the_results": {"doubts": ["Si2H6* has a pose 1.17 eV lower in rev-vdW-DF2 that counts as broken, though its Si–H distance is only 2.02 Å, so its energy depends on where a bond is taken to end.", "In rev-vdW-DF2 4 of 7 starts of Si2H6* didn't stay as they were. The lowest of those became SiH3SiH* + 2 H*, 1.47 eV below the given state, which may be short-lived.", "On PET-MAD 9 of 56 starts of Si2H6* broke up, so it may split where it reaches the slab, as most of those starts put it in a ready hole in the layer. Its state is only the lowest that stayed whole."]}, "run_times": ["a search for a fragment's layers with the learned potential PET-MAD (112 atoms): 2,053 s on 16 vCPUs (AMD EPYC).", "anneals by molecular dynamics, and relaxations with a learned potential, and not DFT (104 atoms): 101 s on one shared H100.", "relaxations with a learned potential, and not DFT, 2 runs (104 to 112 atoms): 1 s each on one shared H100.", "rev-vdW-DF2 relaxation of a slab in our DFT code, 12 runs (104 to 112 atoms): 65 to 512 s each on 16 vCPUs (AMD EPYC, Intel Xeon).", "rev-vdW-DF2 single point on a slab in our DFT code, with a search for lower electronic states, 7 runs (104 to 112 atoms): 50 to 1,172 s each on 16 vCPUs (AMD EPYC, Intel Xeon).", "a search for a fragment's poses with the learned potential PET-MAD (104 atoms): 441 s on 16 vCPUs (AMD EPYC).", "a search for a fragment's poses among spectators with the learned potential PET-MAD (112 atoms): 1,106 s on 16 vCPUs (AMD EPYC).", "r²SCAN+rVV10 single point on a slab in our DFT code, with a search for lower electronic states, 4 runs (104 to 112 atoms): 359 to 831 s each on 16 vCPUs (AMD EPYC, Intel Xeon).", "optB88-vdW single point on a slab in our DFT code, with a search for lower electronic states, 4 runs (104 to 112 atoms): 90 to 317 s each on 16 vCPUs (AMD EPYC, Intel Xeon).", "RPBE single point on a slab in our DFT code, with a search for lower electronic states, 4 runs (104 to 112 atoms): 64 to 197 s each on 16 vCPUs (AMD EPYC, Intel Xeon).", "rev-vdW-DF2 force constants of an adsorbate by finite differences in our DFT code, 2 runs (112 atoms): 555 to 843 s each on 16 vCPUs (AMD EPYC, Intel Xeon).", "rev-vdW-DF2 relaxation with a molecule's height held in our DFT code, with the learned potential PET-MAD choosing the steps, 2 runs (112 atoms): 387 to 458 s each on 16 vCPUs (Intel Xeon)."]}